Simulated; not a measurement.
{"formula": "GaSe", "space_group": "R3m", "property": "pair of antisites", "of": {"defect": "Ga and Se on each other's sites", "charge": 0}, "method": {"name": "r²SCAN+rVV10 supercell, relaxed in a fixed cell", "program": "dft", "known_error": "It wasn't checked against measurement; in seven tests a larger cell changed it by up to 0.34 eV, and may change it by more where the two atoms aren't neighbours or leave their sites."}, "notes": ["Two nearby atoms of unlike elements, from among Ga and Se, were exchanged in a supercell of 64 atoms that repeats every 11.8 Å, and all atoms were relaxed in the fixed cell.", "Only the neutral defect was calculated, though in a crystal with a gap a charged one may cost less.", "An element's sites are numbered in the order in which the structure lists them.", "The remaining notes are on the crystal's structure and ground state.", "The gap in r²SCAN+rVV10 is typically 20 to 30% too narrow, by our tests."], "values": {"energy_to_exchange_two_nearby_atoms_eV": 4.0}, "structure": {"cell": {"a": 3.755, "c": 24.095}, "sites": [["Ga", "3a", 0, 0, 0], ["Ga", "3a", 0, 0, 0.1009], ["Se", "3a", 0, 0, 0.2853], ["Se", "3a", 0, 0, 0.4823]], "relaxed_in": "r²SCAN+rVV10", "starting_structure": "a calculated one from the Materials Project"}, "ground_state": {"method": "r²SCAN+rVV10", "program": "dft", "energy_above_hull_meV_per_atom": 0, "magnetic_order": "none"}, "notes_on_the_results": {"notes": ["The cheapest pair is Ga2–Se2 (2.46 Å), whose exchange takes 4.00 eV.", "The mean distance to the atoms that were nearest to each site goes from 2.45 to 2.73 Å with Se on Ga2's site and from 2.46 to 2.41 Å with Ga on Se2's site. The distances that shorten by 0.4 Å or more, to under 3.6 Å, are 3 Ga–Ga from 4.19 to 3.55 Å and 2 Se–Se from 3.94 to 3.50 Å. One Ga atom moves by 1.0 Å.", "The crystal's gap in r²SCAN+rVV10 is 1.43 eV, and the swap leaves 2.0 empty states about 0.2 eV above the valence band.", "A learned potential (PET-OMat) gave DFT its first guesses. It also pushed the atoms around this pair to look for other minima, and the lowest that it reached in that way led DFT to the same energy as another starting structure. Also relaxed: Ga1–Se1 (2.46 Å), 0.03 eV higher. Further pairs were relaxed only with that potential, which puts Ga1–Se2 (4.19 Å), Ga2–Se1 (4.19 Å) and Ga2–Se1 (4.44 Å) higher, though it can misrank them. The relaxation kept any symmetry that the pair has, which may be all that stops its atoms from going back."]}, "run_times": {"this_property": ["The learned potential PET-OMat, relaxations of a supercell with an antisite pair (64 atoms, 5 defect positions): 2.1 min on 16 vCPUs (AMD EPYC).", "r²SCAN+rVV10 relaxation in a fixed cell, 4 runs (64 atoms, 4 k-points): from 5.2 min (4 steps) to 11 min (12 steps) on 16 vCPUs, summing to 33 min.", "r²SCAN+rVV10 single point, 8 runs (64 atoms): from 1.7 min (3×3×3 k-mesh) to 5.3 min (4 k-points, spin-polarised) on 16 vCPUs, summing to 28 min.", "r²SCAN+rVV10 single point, 2 runs (4 atoms): 4 s (64 k-points) and 5 s (432 k-points) on 4 vCPUs (AMD EPYC).", "Together these used 17 vCPU-hours.", "Its runs, timed or not, include those on the perfect crystal."]}}